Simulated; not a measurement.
{"formula": "MnNi12Ga3", "space_group": "P4/mmm", "property": "orbital make-up of the electronic states", "method": {"name": "r²SCAN, with Löwdin's projections of the states", "program": "our DFT code", "known_error": "In our tests on 61 crystals, our DFT code and VASP agreed within 0.05 eV on a centre and 1 point on a share nine times in ten, but another choice of orbitals often changes a share by 10 to 60% of itself, and typically moves a centre by 0.1 eV, or by 0.3 for an early metal's d and 0.7 for a metal's p."}, "notes": ["Our DFT code projects the states on free atoms' orbitals, made orthogonal by Löwdin's method, and our own script averages over energy, so counts and shares are approximate.", "A shell's centre is the mean energy of the middle 80% of its filled states, over all its element's atoms, and its marks are the means around their 10% and 90% points. Its count includes its share of the bonds, so a formally empty shell has one too.", "Energies are from the Fermi level, and states are counted down to −12 eV, or −17 for Ga 4s and Ga 4p. A shell may have gaps between its marks, so its centre is a mean and needn't be a level. Weight in a distant band can pull a mark far out, and the centre too.", "Densities of states are of both spins, and are converged to about 5%, except beside narrow peaks and in dips. Those at the Fermi level are averaged over about 0.1 eV, so beside a steep edge they take in its tail.", "The rest of the states lies in shells that aren't named, such as most elements' outer s, or in no orbital, as between the atoms. Most metals' empty p shells aren't projected on, so their neighbours' counts and shares take in part of that weight.", "The remaining notes are on the crystal's structure and ground state.", "r²SCAN can give a metal moments that are too large, or that the real one lacks, and can choose the wrong order."], "values": {"filled_shells": {"Mn 3d": {"electrons_per_atom": 5.7, "centre_eV": -2.59, "lower_mark_eV": -4.6, "upper_mark_eV": -0.7}, "Ni 3d": {"electrons_per_atom": 8.8, "centre_eV": -2.02, "lower_mark_eV": -3.8, "upper_mark_eV": -0.7}, "Ga 4s": {"electrons_per_atom": 1.3, "centre_eV": -7.49, "lower_mark_eV": -9.9, "upper_mark_eV": -2.3}, "Ga 4p": {"electrons_per_atom": 2.5, "centre_eV": -4.35, "lower_mark_eV": -7.4, "upper_mark_eV": -1.8}}, "states_at_the_fermi_level_per_eV_per_atom": 0.54, "mean_states_per_eV_per_atom_in_ranges_from_the_fermi_level": {"−1.5 to 0 eV": 1.93, "−0.3 to 0 eV": 0.62, "0 to 0.3 eV": 0.63, "0 to 1.5 eV": 0.44}, "shares_at_the_fermi_level_percent": {"Ni 3d": 76, "Ga 4p": 5, "Mn 3d": 4, "Ga 4s": 3, "the rest": 11}, "states_at_the_fermi_level_per_eV_per_atom_of_its_element": {"Mn 3d": 0.35, "Ni 3d": 0.55, "Ga 4s": 0.098, "Ga 4p": 0.16}}, "structure": {"cell": {"a": 3.547, "c": 14.122}, "sites": [["Mn", "1a", 0, 0, 0], ["Ni", "1c", 0.5, 0.5, 0], ["Ni", "1d", 0.5, 0.5, 0.5], ["Ni", "2h", 0.5, 0.5, 0.2505], ["Ni", "4i", 0, 0.5, 0.1255], ["Ni", "4i", 0, 0.5, 0.3748], ["Ga", "1b", 0, 0, 0.5], ["Ga", "2g", 0, 0, 0.2503]], "relaxed_in": "r²SCAN", "starting_structure": "a calculated one from the Alexandria database"}, "ground_state": {"method": "r²SCAN", "program": "our DFT code", "energy_above_hull_meV_per_atom": 5, "magnetic_order": "ferromagnetic"}, "notes_on_the_results": {"notes": ["Within 1.5 eV of the Fermi level the density of states, per eV and atom and averaged over about 0.1 eV, is highest (2.94) at −0.85 eV. It stays above half of that from −2.98 to −0.58 eV, which reaches beyond those 1.5 eV. Within 1.5 eV of the Fermi level it is lowest (0.25) at +0.80 eV."]}, "run_times": {"this_property": ["Our DFT code, r²SCAN single point with density of states (16 atoms, 300 k-points, 1,805-point k-mesh for the density of states, spin-polarised): 74 s on 16 vCPUs (AMD EPYC)."]}}